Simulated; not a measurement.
{"formula": "La3SbPN", "space_group": "P2_1/m", "property": "Mössbauer parameters", "of": {"nucleus": "121Sb"}, "method": {"name": "r²SCAN+rVV10", "program": "dft", "known_error": "In our tests its isomer shifts missed 16 measured ones by 0.5 mm/s on average, and its quadrupole couplings missed 83 measured ones of various elements, three of them Sb's, by 10% in the median."}, "notes": ["The parameters are for atoms at rest. Velocities are for the γ ray of 37.13 keV. The coupling is eQVzz, for the ground level's tabulated quadrupole moment Q of −543 mb (Stone, IAEA, INDC(NDS)-0833, 2021).", "The isomer shift is against InSb, from the density at the nucleus by a straight line that is fitted to the measured shifts of 16 sites. In our tests that line put InSb itself at +0.47 mm/s, and not at zero. How well it ranks similar crystals hasn't been tested.", "Spin–orbit coupling is left out, which can move the gradients at and beside Sb. In our tests it moved some heavy elements' by next to nothing, and Bi's in Bi₂Se₃ by over half."], "caution": "The crystal's structure or ground state is in some doubt; see the notes after the results.", "structure": {"cell": {"a": 8.944, "b": 4.352, "c": 9.566, "beta": 103.56}, "sites": [["La", "2e", 0.0646, 0.25, 0.3372], ["La", "2e", 0.334, 0.25, 0.9772], ["La", "2e", 0.6023, 0.25, 0.3409], ["Sb", "2e", 0.6945, 0.25, 0.7307], ["P", "2e", 0.1582, 0.25, 0.644], ["N", "2e", 0.5893, 0.25, 0.1045]], "relaxed_in": "r²SCAN+rVV10", "starting_structure": "a calculated one from the Alexandria database"}, "values": {"sites": {"Sb": {"isomer_shift_mm_per_s": 1.02, "quadrupole_coupling_mm_per_s": -5.09, "Vzz_1e21_V_per_m2": 11.6, "asymmetry": 0.23, "Vzz_axis": "at 83° to its shortest bond (to La)"}}}, "ground_state": {"method": "r²SCAN+rVV10", "program": "dft", "energy_above_hull_meV_per_atom": 108, "magnetic_order": "none"}, "notes_on_the_results": {"notes": ["By Löwdin's projections, Sb's valence shell holds 1.59 s and 4.02 p electrons, of which the p orbital along the axis of Vzz holds 1.35 electrons, and the two across it 1.33 each on average. These counts move charge from anions to cations, so they compare only between sites with like neighbours, and to about 0.03 electron. In our tests an imbalance of under 0.2 electron followed the gradient poorly. In a few test crystals an s electron was worth about −19 mm/s of shift, and a p electron +1.", "The remaining notes are on the crystal's structure and ground state.", "The ground state's bands, in r²SCAN+rVV10, touch or overlap only slightly, and that functional can close a real gap."]}, "run_times": {"this_property": ["r²SCAN+rVV10 single point with electric field gradients, 2 runs (12 atoms): 18 s (252 k-points) and 26 s (560 k-points) on 16 vCPUs (AMD EPYC).", "r²SCAN+rVV10 single point (12 atoms, 252 k-points): 22 s on 16 vCPUs (AMD EPYC).", "Together these used 18 vCPU-minutes."]}}